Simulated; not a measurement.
{"material": "AlN with Zn on 16.7% of the cation sites and Si on 16.7% of the cation sites, as a (0001) film at +1% biaxial strain", "wanted": "its permittivity, stiffness and piezoelectric constants", "series": ["AlN with 8 X on cation sites and 8 Si on cation sites, in a cell of 48 formula units, as a film at +1% strain: the element X changes", "AlN with 8 Zn on cation sites and 8 X on cation sites, in a cell of 48 formula units, as a film at +1% strain: the element X changes", "AlN with n Zn on cation sites and n Si on cation sites, in a cell of 48 formula units, as a film at +1% strain: the number n changes", "AlN with 8 Zn on cation sites and 8 Si on cation sites, in a cell of 48 formula units, as a film: the strain changes"], "method": "Plane-wave PAW DFT in our DFT code, at 0 K, in a neutral periodic cell of 48 formula units, Al32Zn8Si8N48, with a smooth cutoff centred at 570 eV (510 in HSE06). Structures were searched with the learned potential PET-MAD, and relaxed on the forces of r²SCAN+rVV10. The cations are in one fixed quasi-random arrangement. The film is a bulk cell with no surfaces, whose plane is held at this strain from the same composition's stress-free wurtzite phase (positive is tensile). Its height is free. Values in r²SCAN, PBEsol and LDA are each relaxed again in that functional, on its own lattice. Gaps are between the last filled and the first empty level on four k-points that include Γ, after a search for lower electronic states, and HSE06's are on the r²SCAN+rVV10 structures. Optical permittivities and Born charges are by perturbation theory, on k-points that our DFT code refines. The ions' harmonic response, the stiffness and the Berry phases are by finite differences on the k-point (¼, ¼, ¼).", "definitions": "Permittivities are relative and at fixed strain, stiffnesses are at fixed field, and piezoelectric constants are the proper ones. All are those of one domain, with no part from moving walls, hopping defects or a change of phase. Axis 3 is c, from a cation to the anion that it bonds along c, and the tensors are averaged about it. d33f = e33/C33 and e31f = e31 − e33·C13/C33 are a clamped film's, kt² = e33²/(e33² + ε₀·ε33·C33), and the sound speed is the longitudinal one at open circuit. Stiffnesses are the slopes of the stress in the strained state, and C13 is that of σ3. The effective polar frequency is that at which one vibration with all the Born charges' strength would give the ions' part of the permittivity. The shifts are means along axis 3, for a field or a strain along it, and linearity is tested only there. Coordinations are Hoppe's effective ones.", "known_errors": ["Mean errors of r²SCAN+rVV10 against measurements at room temperature, with marks that were set beforehand: undoped wurtzites' stiffness, 5% on 15 values (mark 10%); undoped wurtzites' piezoelectric constants, 17% on 6 values (mark 20%); undoped wurtzites' static permittivity, 8% on 5 values (mark 15%); AlScN's stiffness, 5% on 14 values (mark 10%) and 8% on 6 changes with doping (mark 50%); AlScN's piezoelectric constants e, 10% on 11 values (mark 20%) and 22% on 2 changes with doping (mark 50%); AlScN's piezoelectric constants d, 13% on 7 values (mark 30%); d33 in wurtzite alloys other than AlScN, 57% on 4 values (mark 30%), which misses; their gain in d33, 37% on 6 changes with doping (mark 50%); AlN alloys' coupling, 36% on 7 values (mark 30%) and 65% on 2 changes with doping (mark 50%), which misses; AlN alloys' sound speed, 6% on 5 values (mark 7%) and 20% on 3 changes with doping (mark 50%); AlN alloys' static permittivity, 19% on 8 values (mark 20%); wurtzites' optical permittivity, 12% on 11 values (mark 10%) and 37% on 5 changes with doping (mark 50%), which misses.", "For AlN and its alloys alone, the sizes were off by these amounts: static permittivity −35 to +15% (9 values); constants e −13 to +24% (14 values); constants d −22 to +28% (9 values); coupling −4 to +94% (7 values); stiffness −16 to +14% (19 values); optical permittivity −6 to −3% (3 values).", "Most alloys' measured values are films' or resonators', and laboratories differ by up to about half, so that error may not all be the method's. Strained films, GaN's piezoelectric constants and hosts other than AlN, GaN and ZnO weren't checked against measurements.", "Against denser k-meshes, in three alloys, the semilocal permittivities, stiffnesses and e33 moved by 0.2% at most, and the shears' e by under 2%.", "In 8 polar cells VASP, along our DFT code's patterns of shifts, differed on average by 12.6% in the ions' part of ε33, 1.2% in e33 and 0.3% in C33.", "In 12 nitride alloys, the standard deviation between two or three quasi-random arrangements was 0 to 8% in e33, 1 to 12% in d33f and 0 to 5% in ε33."], "phases": {"wurtzite": {"static_permittivity_33": {"r²SCAN+rVV10": 9.84, "r²SCAN": 9.88, "PBEsol": 10.55, "LDA": 10.24}, "static_permittivity_11": {"r²SCAN+rVV10": 8.76, "r²SCAN": 8.81, "PBEsol": 9.32, "LDA": 9.06}, "optical_permittivity_33": {"r²SCAN+rVV10": 4.65, "r²SCAN": 4.63, "PBEsol": 5.09, "LDA": 4.97}, "optical_permittivity_11": {"r²SCAN+rVV10": 4.5, "r²SCAN": 4.48, "PBEsol": 4.89, "LDA": 4.79}, "e33_C_per_m2": {"r²SCAN+rVV10": 1.37, "r²SCAN": 1.31, "PBEsol": 1.45, "LDA": 1.51}, "e31_C_per_m2": {"r²SCAN+rVV10": -0.45, "r²SCAN": -0.42, "PBEsol": -0.49, "LDA": -0.52}, "e15_C_per_m2": {"r²SCAN+rVV10": -0.25, "r²SCAN": -0.23, "PBEsol": -0.27, "LDA": -0.3}, "d33f_pm_per_V": {"r²SCAN+rVV10": 3.76, "r²SCAN": 3.62, "PBEsol": 4.29, "LDA": 4.24}, "e31f_C_per_m2": {"r²SCAN+rVV10": -0.84, "r²SCAN": -0.79, "PBEsol": -0.93, "LDA": -0.98}, "thickness_coupling_kt2_percent": {"r²SCAN+rVV10": 5.6, "r²SCAN": 5.1, "PBEsol": 6.2, "LDA": 6.6}, "C33_GPa": {"r²SCAN+rVV10": 363, "r²SCAN": 362, "PBEsol": 337, "LDA": 356}, "C11_GPa": {"r²SCAN+rVV10": 368, "r²SCAN": 365, "PBEsol": 343, "LDA": 362}, "C12_GPa": {"r²SCAN+rVV10": 122, "r²SCAN": 119, "PBEsol": 119, "LDA": 126}, "C13_GPa": {"r²SCAN+rVV10": 104, "r²SCAN": 102, "PBEsol": 103, "LDA": 110}, "C44_GPa": {"r²SCAN+rVV10": 113, "r²SCAN": 114, "PBEsol": 103, "LDA": 108}, "sound_speed_along_c_km_per_s": {"r²SCAN+rVV10": 10.13, "r²SCAN": 10.11, "PBEsol": 9.82, "LDA": 9.98}, "gap_eV": {"r²SCAN+rVV10": 3.05, "r²SCAN": 3.06, "PBEsol": 2.48, "LDA": 2.72, "HSE06": 3.92}, "lattice_constants_A": {"r²SCAN+rVV10": [3.129, 4.97], "r²SCAN": [3.134, 4.978], "PBEsol": [3.136, 4.978], "LDA": [3.11, 4.938]}, "what_explains_them_in_r²SCAN+rVV10": {"c_over_a": 1.588, "mean_u": 0.3818, "least_and_most_buckling_of_a_column_A": [0.48, 0.7], "volume_per_cation_site_A3": 21.07, "density_g_per_cm3": 3.749, "by_element": {"Al": {"coordination": 3.9, "bond_A": 1.891, "bader_charge_e": 2.5, "born_charge_11_33_e": [2.59, 2.74], "shift_against_N_pm_per_MV_per_cm": 0.23, "shift_against_N_pm_per_percent_of_strain": 0.97}, "Zn": {"coordination": 3.9, "bond_A": 2.018, "bader_charge_e": 1.11, "born_charge_11_33_e": [1.81, 1.93], "shift_against_N_pm_per_MV_per_cm": 0.26, "shift_against_N_pm_per_percent_of_strain": 1.14}, "Si": {"coordination": 3.9, "bond_A": 1.774, "bader_charge_e": 3.14, "born_charge_11_33_e": [3.13, 3.21], "shift_against_N_pm_per_MV_per_cm": 0.18, "shift_against_N_pm_per_percent_of_strain": 0.57}, "N": {"coordination": 3.7, "bond_A": 1.875, "bader_charge_e": -2.37, "born_charge_11_33_e": [-2.55, -2.69]}}, "mean_stress_in_the_plane_GPa": 4.4, "effective_polar_frequency_11_33_per_cm": [620, 591], "ions'_part_of_the_permittivity_33": {"linear": 5.18, "between fields of ±1 MV/cm": 5.18}, "with_the_ions_clamped": {"e33_C_per_m2": -0.51, "C33_GPa": 473}, "ions'_part_of_e33_C_per_m2": {"linear": 1.87, "between strains of ±0.5%": 1.88}}}}, "changes": {"from": "AlN with Zn on 16.7% of the cation sites and Si on 16.7% of the cation sites, as a (0001) film at 0% biaxial strain", "the wurtzite phase's static permittivity along c": {"r²SCAN+rVV10": 0.16, "r²SCAN": 0.15, "PBEsol": 0.19, "LDA": 0.19, "methods_agree_on_the_sign": "yes"}, "the wurtzite phase's e33, in C/m²": {"r²SCAN+rVV10": 0.18, "r²SCAN": 0.17, "PBEsol": 0.19, "LDA": 0.18, "methods_agree_on_the_sign": "yes"}, "the wurtzite phase's d33 with its plane clamped, in pm/V": {"r²SCAN+rVV10": 0.69, "r²SCAN": 0.67, "PBEsol": 0.8, "LDA": 0.77, "methods_agree_on_the_sign": "yes"}, "the wurtzite phase's thickness coupling kt², in %": {"r²SCAN+rVV10": 1.5, "r²SCAN": 1.3, "PBEsol": 1.6, "LDA": 1.7, "methods_agree_on_the_sign": "yes"}, "the wurtzite phase's C33, in GPa": {"r²SCAN+rVV10": -26, "r²SCAN": -25, "PBEsol": -25, "LDA": -27, "methods_agree_on_the_sign": "yes"}}, "r²SCAN+rVV10_structure_of_the_wurtzite_phase": {"cell_A": [[9.387, 0.0, 0.0], [0.0, 10.839, 0.0], [0.0, 0.0, 9.94]], "fractional_positions": {"Al": "0.9987 0.9950 0.9991; 0.1686 0.2480 0.0006; 0.0025 0.1652 0.2498; 0.0015 0.9979 0.5013; 0.1698 0.2488 0.5036; 0.0015 0.1656 0.7492; 0.1652 0.4162 0.7450; 0.9952 0.6662 0.2476; 0.1683 0.9177 0.2491; 0.0038 0.5006 0.5027; 0.9990 0.6666 0.7480; 0.1663 0.9136 0.7489; 0.3309 0.1639 0.2473; 0.4966 0.4188 0.2485; 0.4965 0.2491 0.5022; 0.3310 0.5016 0.0017; 0.4998 0.7479 0.9952; 0.5022 0.9217 0.2527; 0.5024 0.7545 0.5014; 0.5014 0.9155 0.7521; 0.8358 0.2515 0.9970; 0.6656 0.1685 0.2500; 0.6653 0.0025 0.5005; 0.8346 0.2470 0.5012; 0.6629 0.1692 0.7497; 0.8351 0.4170 0.7466; 0.6679 0.4995 0.9979; 0.8293 0.9193 0.2538; 0.6646 0.5001 0.5017; 0.8333 0.7538 0.5013; 0.6677 0.6662 0.7498; 0.8330 0.9194 0.7500", "Zn": "0.1676 0.4118 0.2514; 0.3382 0.9991 0.9966; 0.3360 0.0015 0.5051; 0.3363 0.1644 0.7509; 0.5017 0.4155 0.7496; 0.3366 0.6705 0.7466; 0.6660 0.0020 0.9989; 0.8252 0.7543 0.9973", "Si": "0.0018 0.4994 0.9991; 0.1701 0.7445 0.9984; 0.1588 0.7502 0.4996; 0.4993 0.2550 0.0030; 0.3343 0.6634 0.2490; 0.3286 0.4966 0.5040; 0.8347 0.4178 0.2494; 0.6682 0.6657 0.2556", "N": "0.9986 0.9964 0.1919; 0.1642 0.2417 0.1871; 0.0012 0.1660 0.4396; 0.1731 0.4230 0.4508; 0.0023 0.0005 0.6898; 0.1559 0.2550 0.6904; 0.0012 0.1652 0.9425; 0.1575 0.4218 0.9457; 0.9812 0.5015 0.1800; 0.1753 0.7407 0.1846; 0.0068 0.6669 0.4385; 0.1546 0.8970 0.4355; 0.9986 0.5018 0.6903; 0.1545 0.7507 0.6728; 0.0194 0.6545 0.9460; 0.1539 0.8935 0.9422; 0.3336 0.9958 0.2023; 0.5019 0.2548 0.1856; 0.3329 0.1780 0.4338; 0.4887 0.4278 0.4398; 0.3316 0.9869 0.7022; 0.5089 0.2480 0.6826; 0.3444 0.1843 0.9559; 0.4984 0.4139 0.9614; 0.3403 0.5139 0.1923; 0.5012 0.7361 0.2003; 0.3210 0.6631 0.4336; 0.5111 0.9108 0.4371; 0.3245 0.4986 0.6757; 0.5125 0.7513 0.6837; 0.3245 0.6681 0.9525; 0.5031 0.9043 0.9383; 0.6679 0.0042 0.2027; 0.8331 0.2641 0.1921; 0.6672 0.1728 0.4380; 0.8371 0.4192 0.4275; 0.6682 0.0032 0.6906; 0.8346 0.2514 0.6917; 0.6586 0.1905 0.9432; 0.8457 0.4242 0.9426; 0.6763 0.5041 0.1993; 0.8207 0.7454 0.2073; 0.6667 0.6638 0.4318; 0.8341 0.9178 0.4441; 0.6802 0.5048 0.6851; 0.8350 0.7498 0.6906; 0.6556 0.6568 0.9388; 0.8410 0.9215 0.9341"}}, "run_times": ["one phase's search with PET-MAD, and its r²SCAN+rVV10 relaxations in our DFT code (96 atoms): 139 s on 4 vCPUs (AMD EPYC).", "one phase's search with PET-MAD, and its r²SCAN+rVV10 relaxations in our DFT code (96 atoms): 171 s on 8 vCPUs (AMD EPYC).", "one phase's r²SCAN+rVV10 relaxations in our DFT code as a clamped film, with starts and steps from PET-MAD (96 atoms): 171 s on 8 vCPUs (Intel Xeon).", "r²SCAN+rVV10 relaxations and responses to fields and strains, for 1 phase, in our DFT code (96 atoms): 3,202 s on 16 vCPUs (Intel Xeon).", "the phases relaxed again in r²SCAN, in our DFT code, with steps from PET-MAD (96 atoms): 81 s on 8 vCPUs (Intel Xeon).", "r²SCAN relaxations and responses to fields and strains, for 1 phase, in our DFT code (96 atoms): 1,345 s on 16 vCPUs (Intel Xeon).", "the phases relaxed again in PBEsol, in our DFT code, with steps from PET-MAD (96 atoms): 90 s on 8 vCPUs (Intel Xeon).", "PBEsol relaxations and responses to fields and strains, for 1 phase, in our DFT code (96 atoms): 2,400 s on 16 vCPUs (Intel Xeon).", "the phases relaxed again in LDA, in our DFT code, with steps from PET-MAD (96 atoms): 61 s on 8 vCPUs (Intel Xeon).", "LDA relaxations and responses to fields and strains, for 1 phase, in our DFT code (96 atoms): 264 s on 16 vCPUs (AMD EPYC).", "HSE06 single points in our DFT code, with a search for lower electronic states (96 atoms): 117 s on 16 vCPUs (AMD EPYC)."]}